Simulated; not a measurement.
{"formula": "Ba2CaBi2CuF14", "space_group": "C2/c", "property": "magnetic ground state among collinear orders", "method": {"name": "r²SCAN+U (U = 3 eV on Cu)", "program": "dft", "known_error": "It can choose the wrong order, or give one to a crystal that really has none, and on three antiferromagnets of divalent Cu in our tests, r²SCAN with a U made the strongest coupling 1.3 to 1.9 times the measured one. Its competing phases and elements may have used any of our builds. Put on one zero, their energies agreed within 0.13 meV per atom in nine of ten, but about one magnetic run in fifty ended in another state."}, "notes": ["The moments are spins alone, and a site's is that within a sphere whose radius is about 0.4 of its atom's shortest bond.", "A label such as F1 counts that element's sites, in the structure's order.", "The values with spin–orbit coupling rest on a further run, with no atom moved and the spins started along c. All the others leave it out.", "In our tests on five chlorides and bromides, the gap in r²SCAN with a U was up to 1.5 eV too narrow. We have tested no fluoride, whose gap may be several eV too narrow.", "Where Cu is beyond divalent, the gap and the moments can be false: r²SCAN with a U gave both to LaCuO₃, whose films are paramagnetic metals (Wang et al., arXiv:2504.07369, 2025)."], "caution": "Some of these results are doubtful; see the notes after them.", "values": {"magnetic_order": "ferromagnetic", "kind_of_order_is_decided_in_this_method": false, "net_moment_μB_per_formula_unit": 1.0, "magnetisation_T": 0.037, "site_moments_μB": {"Cu": 0.8, "F1": 0.04, "F3": 0.05}, "with_spin_orbit": {"sizes_of_spin_moments_μB": {"Cu": 0.8}, "net_spin_moment_μB_per_formula_unit": 1.0}, "without_it_on_the_same_k_points": {"sizes_of_spin_moments_μB": {"Cu": 0.8}, "net_spin_moment_μB_per_formula_unit": 1.0}}, "structure": {"cell": {"a": 13.954, "b": 5.419, "c": 16.543, "beta": 91.68}, "sites": [["Ba", "8f", 0.1884, 0.419, 0.3831], ["Ca", "4e", 0, 0.9679, 0.25], ["Bi", "8f", 0.0984, 0.4786, 0.1209], ["Cu", "4a", 0, 0, 0], ["F", "8f", 0.0204, 0.1213, 0.3877], ["F", "8f", 0.0362, 0.3587, 0.8275], ["F", "8f", 0.0705, 0.2933, 0.9844], ["F", "8f", 0.1172, 0.2647, 0.2378], ["F", "8f", 0.1424, 0.2152, 0.5302], ["F", "8f", 0.1507, 0.2163, 0.6962], ["F", "8f", 0.2461, 0.1017, 0.8886]], "relaxed_in": "r²SCAN+U (U = 3 eV on Cu)", "starting_structure": "a calculated one from the Materials Project"}, "ground_state": {"method": "r²SCAN+U", "program": "dft", "energy_above_hull_meV_per_atom": 54}, "notes_on_the_results": {"notes": ["The lowest orders that were compared lie within 1 meV per magnetic atom of each other, so in this method the crystal would order only below about 10 K, if at all, unless other pairs of spins couple more strongly.", "The crystal's relaxation moved far from the starting structure.", "The magnetic order is undecided, since the lowest states are too close to rank with confidence. One of them has opposed spins and no net moment, and the values are for another.", "This is the lowest state found from ten collinear starts. With the full k-points, and relaxed only where that promised a gain, the best other state, in which the share of Cu–Cu pairs that are opposed is none at 5.42 Å, none at 7.48 Å and all at 8.27 Å, lies within 0.1 meV per Cu of it.", "The electrons with a U may settle in several states, and this is the lowest that a search found in this cell."]}}